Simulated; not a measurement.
{"series": "Core levels after adsorption of the disubstituted silanes, SiH2X2, on amorphous Al₂O₃ with 7.2 OH per nm²", "what_changes": "the group X", "about": "These values are gathered from the members' own records, and the series may have further members that aren't given here. A pair of members is compared in the methods that have both. The methods disagree on it if two put it in opposite orders, each by more than any stated margin, and it's otherwise too close to tell if one is within that margin. Signs are counted likewise. A percentage is null where the mean size is within the margin. Agreement between methods doesn't show that they're right.", "quantities": [{"quantity": "Si 2p3/2 binding energy from the clean face's vacuum level, in eV", "methods_and_checks": ["Plane-wave PAW DFT in VASP 6.6.1, as the difference of total energies with and without a core hole, corrected on a surface for the hole's periodic images. Each functional takes the same structure, which r²SCAN+rVV10 in our DFT code relaxed, mostly from a learned potential's proposal. Each element's binding energies are tied to one measured line, so the functionals' agreement on their size shows little, and it's their changes between members that test them. The runs have a frozen core, and on our test molecules r²SCAN's 2p shifts of Al, Si, P and S were on average 6 to 7% larger than all-electron PySCF's, by up to 0.6 eV, and some metals' were off by as large a share or more. A small shift whose initial- and final-state parts nearly cancel can be off by a larger one. A member with unlike atoms of an element gives the sort that its note names. Unless the quantity names an element, that atom can be of another element from one member to the next, as the one that binds comes first. Outside metals each face has its own zero, its vacuum level, so a change of binding energy between faces includes that of their potentials, and spectra wouldn't show it as it stands. Members can differ in their site and coverage, and their own records have the known errors."], "members": [{"member": "SiH2Cl2", "note": "2p3/2 of Si in SiH2Cl2, bonded to 2 H and 2 Cl, and to O of the surface; its sort is unchecked against measurements", "r²SCAN": 107.38, "HSE06": 107.44, "PBEsol": 107.18}, {"member": "SiH2I2", "note": "2p3/2 of Si in SiH2I2, bonded to 2 H and I, and to O of the surface; its own record has a doubt; its sort is unchecked against measurements", "r²SCAN": 107.18, "HSE06": 107.26, "PBEsol": 107.02}, {"member": "SiH2(NMe2)2", "note": "2p3/2 of Si in SiH2(NMe2)2, bonded to 2 H and 2 N; its sort is unchecked against measurements", "r²SCAN": 106.77, "HSE06": 106.85, "PBEsol": 106.63}, {"member": "SiH2(NEt2)2", "note": "2p3/2 of Si in SiH2(NEt2)2, bonded to 2 H and 2 N; its sort is unchecked against measurements", "r²SCAN": 106.43, "HSE06": 106.51, "PBEsol": 106.32}], "agreement": {"margin": 0.1, "all methods": {"on_each_member's_sign": {"agree": 4, "disagree": 0}, "on_each_pair's_order": {"agree": 6, "disagree": 0}}, "HSE06 against r²SCAN": {"on_each_member's_sign": {"agree": 4, "disagree": 0}, "on_each_pair's_order": {"agree": 6, "disagree": 0}, "mean_difference": 0.075, "mean_absolute_difference_as_percent_of_the_mean_size": 0.1, "mean_absolute_difference_in_changes_between_members_as_percent_of_their_mean_size": 1.8}, "PBEsol against r²SCAN": {"on_each_member's_sign": {"agree": 4, "disagree": 0}, "on_each_pair's_order": {"agree": 6, "disagree": 0}, "mean_difference": -0.153, "mean_absolute_difference_as_percent_of_the_mean_size": 0.1, "mean_absolute_difference_in_changes_between_members_as_percent_of_their_mean_size": 8.9}}}, {"quantity": "shift of the named atom's line from the free molecule's, in eV", "methods_and_checks": ["Plane-wave PAW DFT in VASP 6.6.1, as the difference of total energies with and without a core hole, corrected on a surface for the hole's periodic images. Each functional takes the same structure, which r²SCAN+rVV10 in our DFT code relaxed, mostly from a learned potential's proposal. Each element's binding energies are tied to one measured line, so the functionals' agreement on their size shows little, and it's their changes between members that test them. The runs have a frozen core, and on our test molecules r²SCAN's 2p shifts of Al, Si, P and S were on average 6 to 7% larger than all-electron PySCF's, by up to 0.6 eV, and some metals' were off by as large a share or more. A small shift whose initial- and final-state parts nearly cancel can be off by a larger one. A member with unlike atoms of an element gives the sort that its note names. Unless the quantity names an element, that atom can be of another element from one member to the next, as the one that binds comes first. Outside metals each face has its own zero, its vacuum level, so a change of binding energy between faces includes that of their potentials, and spectra wouldn't show it as it stands. Members can differ in their site and coverage, and their own records have the known errors."], "members": [{"member": "SiH2Cl2", "note": "2p3/2 of Si in SiH2Cl2, bonded to 2 H and 2 Cl, and to O of the surface; counted from free SiH2Cl2's Si bonded to 2 H and 2 Cl; its sort is unchecked against measurements", "r²SCAN": -1.47, "HSE06": -1.45, "PBEsol": -1.56}, {"member": "SiH2I2", "note": "2p3/2 of Si in SiH2I2, bonded to 2 H and I, and to O of the surface; counted from free SiH2I2's Si bonded to 2 H and 2 I; its own record has a doubt; its sort is unchecked against measurements", "r²SCAN": -0.85, "HSE06": -0.81, "PBEsol": -0.94}, {"member": "SiH2(NMe2)2", "note": "2p3/2 of Si in SiH2(NMe2)2, bonded to 2 H and 2 N; counted from free SiH2(NMe2)2's Si bonded to 2 H and 2 N; its sort is unchecked against measurements", "r²SCAN": 0.43, "HSE06": 0.47, "PBEsol": 0.35}, {"member": "SiH2(NEt2)2", "note": "2p3/2 of Si in SiH2(NEt2)2, bonded to 2 H and 2 N; counted from free SiH2(NEt2)2's Si bonded to 2 H and 2 N; its sort is unchecked against measurements", "r²SCAN": 0.31, "HSE06": 0.35, "PBEsol": 0.26}], "agreement": {"margin": 0.1, "all methods": {"on_each_member's_sign": {"agree": 4, "disagree": 0}, "on_each_pair's_order": {"agree": 5, "disagree": 0, "too_close_to_tell": 1}}, "HSE06 against r²SCAN": {"on_each_member's_sign": {"agree": 4, "disagree": 0}, "on_each_pair's_order": {"agree": 6, "disagree": 0}, "mean_difference": 0.035, "mean_absolute_difference_as_percent_of_the_mean_size": 4.6, "mean_absolute_difference_in_changes_between_members_as_percent_of_their_mean_size": 0.9}, "PBEsol against r²SCAN": {"on_each_member's_sign": {"agree": 4, "disagree": 0}, "on_each_pair's_order": {"agree": 5, "disagree": 0, "too_close_to_tell": 1}, "mean_difference": -0.0775, "mean_absolute_difference_as_percent_of_the_mean_size": 10.1, "mean_absolute_difference_in_changes_between_members_as_percent_of_their_mean_size": 1.9}}}, {"quantity": "shift from the substrate's own line, of a surface atom that the species has changed, in eV", "methods_and_checks": ["Plane-wave PAW DFT in VASP 6.6.1, as the difference of total energies with and without a core hole, corrected on a surface for the hole's periodic images. Each functional takes the same structure, which r²SCAN+rVV10 in our DFT code relaxed, mostly from a learned potential's proposal. Each element's binding energies are tied to one measured line, so the functionals' agreement on their size shows little, and it's their changes between members that test them. The runs have a frozen core, and on our test molecules r²SCAN's 2p shifts of Al, Si, P and S were on average 6 to 7% larger than all-electron PySCF's, by up to 0.6 eV, and some metals' were off by as large a share or more. A small shift whose initial- and final-state parts nearly cancel can be off by a larger one. A member with unlike atoms of an element gives the sort that its note names. Unless the quantity names an element, that atom can be of another element from one member to the next, as the one that binds comes first. Outside metals each face has its own zero, its vacuum level, so a change of binding energy between faces includes that of their potentials, and spectra wouldn't show it as it stands. Members can differ in their site and coverage, and their own records have the known errors."], "members": [{"member": "SiH2Cl2", "note": "1s of surface O bonded to H and Al, and to Si of the species; its sort is unchecked against measurements", "r²SCAN": 2.36, "HSE06": 2.35, "PBEsol": 2.28}, {"member": "SiH2I2", "note": "1s of surface O bonded to H and Al, and to Si of the species; its own record has a doubt; its sort is unchecked against measurements", "r²SCAN": 2.8, "HSE06": 2.8, "PBEsol": 2.69}, {"member": "SiH2(NMe2)2", "note": "2p3/2 of surface Al bonded to 5 O, and to N of the species; its sort is unchecked against measurements", "r²SCAN": 0.58, "HSE06": 0.6, "PBEsol": 0.53}, {"member": "SiH2(NEt2)2", "note": "2p3/2 of surface Al bonded to 4 O, and to N of the species; its sort is unchecked against measurements", "r²SCAN": 0.58, "HSE06": 0.6, "PBEsol": 0.55}], "agreement": {"margin": 0.1, "all methods": {"on_each_member's_sign": {"agree": 4, "disagree": 0}, "on_each_pair's_order": {"agree": 5, "disagree": 0, "too_close_to_tell": 1}}, "HSE06 against r²SCAN": {"on_each_member's_sign": {"agree": 4, "disagree": 0}, "on_each_pair's_order": {"agree": 5, "disagree": 0, "too_close_to_tell": 1}, "mean_difference": 0.0075, "mean_absolute_difference_as_percent_of_the_mean_size": 0.8, "mean_absolute_difference_in_changes_between_members_as_percent_of_their_mean_size": 1.3}, "PBEsol against r²SCAN": {"on_each_member's_sign": {"agree": 4, "disagree": 0}, "on_each_pair's_order": {"agree": 5, "disagree": 0, "too_close_to_tell": 1}, "mean_difference": -0.0675, "mean_absolute_difference_as_percent_of_the_mean_size": 4.3, "mean_absolute_difference_in_changes_between_members_as_percent_of_their_mean_size": 3.2}}}, {"quantity": "N 1s binding energy from the clean face's vacuum level, in eV", "methods_and_checks": ["Plane-wave PAW DFT in VASP 6.6.1, as the difference of total energies with and without a core hole, corrected on a surface for the hole's periodic images. Each functional takes the same structure, which r²SCAN+rVV10 in our DFT code relaxed, mostly from a learned potential's proposal. Each element's binding energies are tied to one measured line, so the functionals' agreement on their size shows little, and it's their changes between members that test them. The runs have a frozen core, and on our test molecules r²SCAN's 2p shifts of Al, Si, P and S were on average 6 to 7% larger than all-electron PySCF's, by up to 0.6 eV, and some metals' were off by as large a share or more. A small shift whose initial- and final-state parts nearly cancel can be off by a larger one. A member with unlike atoms of an element gives the sort that its note names. Unless the quantity names an element, that atom can be of another element from one member to the next, as the one that binds comes first. Outside metals each face has its own zero, its vacuum level, so a change of binding energy between faces includes that of their potentials, and spectra wouldn't show it as it stands. Members can differ in their site and coverage, and their own records have the known errors."], "members": [{"member": "SiH2(NMe2)2", "note": "1s of N in SiH2(NMe2)2, bonded to 2 C and Si, and to Al of the surface; its sort is unchecked against measurements", "r²SCAN": 404.81, "HSE06": 404.89, "PBEsol": 404.87}, {"member": "SiH2(NEt2)2", "note": "1s of N in SiH2(NEt2)2, bonded to 2 C and Si, and to Al of the surface; its sort is unchecked against measurements", "r²SCAN": 404.42, "HSE06": 404.51, "PBEsol": 404.51}], "agreement": {"margin": 0.1, "all methods": {"on_each_member's_sign": {"agree": 2, "disagree": 0}, "on_each_pair's_order": {"agree": 1, "disagree": 0}}, "HSE06 against r²SCAN": {"on_each_member's_sign": {"agree": 2, "disagree": 0}, "on_each_pair's_order": {"agree": 1, "disagree": 0}, "mean_difference": 0.085, "mean_absolute_difference_as_percent_of_the_mean_size": 0.0, "mean_absolute_difference_in_changes_between_members_as_percent_of_their_mean_size": 2.6}, "PBEsol against r²SCAN": {"on_each_member's_sign": {"agree": 2, "disagree": 0}, "on_each_pair's_order": {"agree": 1, "disagree": 0}, "mean_difference": 0.075, "mean_absolute_difference_as_percent_of_the_mean_size": 0.0, "mean_absolute_difference_in_changes_between_members_as_percent_of_their_mean_size": 7.7}}}, {"quantity": "C 1s binding energy from the clean face's vacuum level, in eV", "methods_and_checks": ["Plane-wave PAW DFT in VASP 6.6.1, as the difference of total energies with and without a core hole, corrected on a surface for the hole's periodic images. Each functional takes the same structure, which r²SCAN+rVV10 in our DFT code relaxed, mostly from a learned potential's proposal. Each element's binding energies are tied to one measured line, so the functionals' agreement on their size shows little, and it's their changes between members that test them. The runs have a frozen core, and on our test molecules r²SCAN's 2p shifts of Al, Si, P and S were on average 6 to 7% larger than all-electron PySCF's, by up to 0.6 eV, and some metals' were off by as large a share or more. A small shift whose initial- and final-state parts nearly cancel can be off by a larger one. A member with unlike atoms of an element gives the sort that its note names. Unless the quantity names an element, that atom can be of another element from one member to the next, as the one that binds comes first. Outside metals each face has its own zero, its vacuum level, so a change of binding energy between faces includes that of their potentials, and spectra wouldn't show it as it stands. Members can differ in their site and coverage, and their own records have the known errors."], "members": [{"member": "SiH2(NMe2)2", "note": "1s of C in SiH2(NMe2)2, bonded to 3 H and N; its sort is unchecked against measurements", "r²SCAN": 291.11, "HSE06": 291.16, "PBEsol": 291.0}, {"member": "SiH2(NEt2)2", "note": "1s of C in SiH2(NEt2)2, bonded to 2 H, N and C; its sort is unchecked against measurements", "r²SCAN": 291.06, "HSE06": 291.11, "PBEsol": 291.01}], "agreement": {"margin": 0.1, "all methods": {"on_each_member's_sign": {"agree": 2, "disagree": 0}, "on_each_pair's_order": {"agree": 0, "disagree": 0, "too_close_to_tell": 1}}, "HSE06 against r²SCAN": {"on_each_member's_sign": {"agree": 2, "disagree": 0}, "on_each_pair's_order": {"agree": 0, "disagree": 0, "too_close_to_tell": 1}, "mean_difference": 0.05, "mean_absolute_difference_as_percent_of_the_mean_size": 0.0, "mean_absolute_difference_in_changes_between_members_as_percent_of_their_mean_size": null}, "PBEsol against r²SCAN": {"on_each_member's_sign": {"agree": 2, "disagree": 0}, "on_each_pair's_order": {"agree": 0, "disagree": 0, "too_close_to_tell": 1}, "mean_difference": -0.08, "mean_absolute_difference_as_percent_of_the_mean_size": 0.0, "mean_absolute_difference_in_changes_between_members_as_percent_of_their_mean_size": null}}}]}